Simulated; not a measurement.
{"formula": "Ni2Pd3Pt2", "space_group": "C2/m", "property": "band gap", "method": {"name": "HSE06, without phonons or spin–orbit coupling", "program": "dft", "known_error": "In our tests HSE06 closed several narrow gaps, of up to 0.3 eV, and an optical one of 0.75 eV. A zero can also be false where the real crystal has a lower symmetry."}, "notes": ["The remaining notes are on the crystal's structure and ground state.", "r²SCAN can give a metal moments that are too large, or that the real one lacks, and can choose the wrong order."], "values": {"band_gap_eV": 0.0}, "structure": {"cell": {"a": 8.45, "b": 3.861, "c": 6.127, "beta": 100.1}, "sites": [["Ni", "4i", 0.2849, 0, 0.8548], ["Pd", "2a", 0, 0, 0], ["Pd", "4i", 0.143, 0, 0.433], ["Pt", "4i", 0.4202, 0, 0.2684]], "relaxed_in": "r²SCAN", "starting_structure": "a calculated one from the Alexandria database"}, "ground_state": {"method": "r²SCAN", "program": "dft", "energy_above_hull_meV_per_atom": 35, "band_gap_eV": 0.0, "band_gap_with_spin_orbit_eV": 0.0, "magnetic_order": "ferromagnetic"}, "notes_on_the_results": {"notes": ["Neither spin has a gap at the Fermi level in HSE06."]}, "run_times": {"this_property": ["HSE06 single point with band energies (7 atoms, 192 k-points, bands at 13 k-points, spin-polarised): 58 s on 16 vCPUs (AMD EPYC).", "HSE06 single point (7 atoms, 192 k-points, spin-polarised): 43 s on 16 vCPUs (AMD EPYC).", "Together these used 27 vCPU-minutes."]}}